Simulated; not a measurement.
{"material": "amorphous Ge₂₂S₇₈", "nominal_atomic_percent": {"Ge": 22.0, "S": 78.0}, "how_its_cells_were_made": "A learned potential (a NEP) cooled 6 melts of about 100 atoms (starting temperature 1200 K) at 0.7 K/ps, under 0.3 GPa, and another, PET-MAD, annealed them. VASP, in r²SCAN+rVV10 without spin, then relaxed each glass's atoms and volume at 0 K. The melts were cooled under a load, which was chosen to bring six trial glasses near their measured densities. So fast a quench leaves more disorder than a real glass has, and the composition may really crystallise or unmix.", "cells": 6, "density": {"method": "The volume that VASP's r²SCAN+rVV10 gave after the learned potential's quench.", "known_error": "It was about 4% under the measured density in 32 chalcogenide glasses and films.", "g_per_cm3": 2.39}, "thermal_conductivity": {"method": "Calculated by the harmonic theory of Allen and Feldman, in r²SCAN+rVV10 without spin, by our plane-wave PAW DFT code. That relaxed each cell's atoms again at its volume, to 0.003 eV/Å, and found its force constants by perturbation theory, at 300 eV and Γ. They were interpolated to 4×4×4 wavevectors, with the long-ranged forces of the Born charges. A mode's diffusivity sums its couplings to the others by the heat flux, and we gave that sum's delta function a Gaussian's standard deviation of 0.63 to 0.64 meV, which is four spacings of the lower half of the modes. The modes have Bose–Einstein statistics, and the structure is frozen at every temperature. Anharmonicity, the long free paths of sound waves, any electrons' heat and a film's interfaces are left out.", "known_error": "It usually reads low, and it failed its check on changes. For about 35 chalcogenide glasses and films at room temperature, it gave a median of about 0.75 of the measured value, and 0.6 to 1.15 for eight in ten. Most bulk selenides read about 0.7, as did Ge₂Sb₂Te₅, the best-measured film, while one laboratory's films and two Te-rich glasses mostly read high. It followed the changes among bulk Ge–Ga–Se glasses, but among like tellurides it did worse than assuming none. Other temperatures are unchecked, and many such glasses soften or crystallise below 600 K.", "numerical_tests": "In tests on about ten chalcogenide cells, another k-point moved the value at 300 K by up to 4%, and the recommended 500 eV by about 1% at most. Leaving out the Born charges' forces lowered it by 2 to 6%. VASP's force constants, with our own sum, gave 7% more in one cell. Twice the atoms moved GeSe₂'s by −1 ± 3%.", "cautions": ["Some of these results are doubtful; see the notes after them."], "at_300_k_w_per_m_k": 0.167, "its_standard_error_over_the_cells": 0.005, "by_cell_at_300_k_w_per_m_k": {"1": 0.173, "2": 0.186, "3": 0.15, "4": 0.171, "5": 0.153, "6": 0.166}, "thermal_diffusivity_at_300_k_mm2_per_s": 0.131, "by_temperature_w_per_m_k": {"100 K": 0.135, "150 K": 0.151, "200 K": 0.159, "250 K": 0.164, "300 K": 0.167, "400 K": 0.17, "500 K": 0.171, "600 K": 0.172}, "notes_on_the_results": {"cautions": ["In cells 3, 4 and 5, some interpolated modes away from Γ are imaginary, and are left out."]}}, "minimum_thermal_conductivity": {"method": "Cahill and Pohl's formula, for comparison, with the speeds of sound from Voigt's averages of VASP's r²SCAN+rVV10 elastic constants. For those a learned potential proposed how the ions follow a strain.", "known_error": "It reads high. For about 35 chalcogenides, the value at 300 K was a median 1.3 times the measured one, and 1.1 to 2.1 for eight in ten. Such cells' Young's moduli average about 14% under the measured ones, so the speeds are probably a little low.", "longitudinal_and_transverse_speeds_km_per_s": [2.36, 1.29], "at_300_k_w_per_m_k": 0.29, "at_high_temperature_w_per_m_k": 0.3}, "thermodynamics": {"method": "Our harmonic sums over the same r²SCAN+rVV10 modes of our DFT code, at constant volume.", "known_error": "They weren't checked against measurements. They leave out anharmonicity, expansion, the glass transition and the configurational entropy.", "heat_capacity_j_per_g_k": {"100 K": 0.304, "150 K": 0.401, "200 K": 0.465, "250 K": 0.505, "300 K": 0.532, "400 K": 0.562, "500 K": 0.578, "600 K": 0.587}, "vibrational_entropy_at_300_k_j_per_k_and_mole_of_atoms": 31.1, "zero_point_energy_mev_per_atom": 43.5}, "vibrations": {"method": "Our sums over the same harmonic r²SCAN+rVV10 modes and Allen–Feldman diffusivities of our DFT code, with the cells pooled. A participation ratio is 1 where all atoms share a mode's energy equally.", "known_error": "They weren't checked against measurements. In four cells of various glasses, VASP's wavenumbers agreed within about 5 cm⁻¹ (root mean square). So small a cell describes the lowest band poorly, and overstates a localised mode's participation ratio.", "columns": ["per cent of the modes", "their mean diffusivity in mm²/s", "per cent of the conductivity at 300 K", "their mean participation ratio at Γ", "per cent of the infrared intensity at Γ, by the Born charges of every cell"], "by_wavenumber_per_cm": {"0 to 50": [9.6, 0.377, 31.3, 0.46, 0.1], "50 to 100": [15.1, 0.227, 29.5, 0.46, 0.7], "100 to 150": [14.7, 0.148, 18.4, 0.4, 3.0], "150 to 200": [12.4, 0.094, 9.6, 0.32, 5.9], "200 to 250": [6.7, 0.03, 1.6, 0.15, 2.4], "250 to 300": [0.9, 0.003, 0.0, 0.05, 0.2], "300 to 350": [7.8, 0.024, 1.3, 0.11, 15.8], "350 to 400": [14.7, 0.062, 6.1, 0.21, 54.5], "400 to 450": [10.3, 0.031, 2.0, 0.13, 15.2], "450 to 500": [6.4, 0.005, 0.2, 0.04, 2.1], "500 to 550": [1.4, 0.001, 0.0, 0.03, 0.2]}}, "dielectric_response": {"method": "Perturbation theory in r²SCAN+rVV10 by our DFT code, on one shifted k-point, with the ions' part from the harmonic modes at Γ. One soft mode can dominate that part in a cell, so these are medians over every cell.", "known_error": "These weren't checked against measurements, and defect levels in a quenched cell's gap can inflate them. In 99 chalcogenide cells the electronic constant was a median 6% above that of a method in VASP, and the static one 9%.", "electronic_dielectric_constant": 4.23, "static_dielectric_constant": 5.33, "mean_born_charges_e": {"Ge": 2.4, "S": -0.68}}, "run_times": ["r²SCAN+rVV10 relaxation, perturbation theory with a field and Allen–Feldman sums in our DFT code, 6 runs (100 atoms): 480 to 584 s each on 16 vCPUs (AMD EPYC)."]}